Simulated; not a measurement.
{"formula": "BaCu2O2", "space_group": "I4_1/amd", "property": "Seebeck coefficient against doping and temperature", "of": {"carriers": "holes"}, "method": {"name": "Boltzmann equation at a constant relaxation time, on r²SCAN's bands with spin–orbit coupling", "program": "The DFT code and BoltzTraP2 26.3.1", "known_error": "In our only tests with gaps over 1 eV in r²SCAN, on three oxides and TiCoSb, whose gaps reach 2.2 eV, it fell short of all 14 measured coefficients, typically by a third."}, "notes": ["BoltzTraP2 interpolated the bands from 74 k-points that symmetry leaves distinct, and misses further points near the edges by about 1 meV.", "Each mass is that of one parabolic band with as many holes and the same conductivity or Seebeck coefficient.", "The values without an axis are for grains of all orientations side by side.", "While one sign of carrier conducts, the coefficient depends on how the relaxation time changes with energy, and not on its length. The second set of values has scattering in proportion to the density of states, which in doped crystals missed measurements by more, nearly always falling short, and sometimes had the wrong sign.", "Doping only moves the Fermi level in the static crystal's bands, which is crude at 10²¹ per cm³. Phonon drag and polarons are left out, and whether the crystal can be so doped or so heated isn't calculated.", "The remaining notes are on the crystal's structure and ground state.", "r²SCAN puts Cu's and Ag's filled d levels too high, so such a compound's gap is typically 0.8 to 1.5 eV too narrow, and can close."], "caution": "Some of these results are doubtful; see the notes after them.", "structure": {"origin_choice": 2, "cell": {"a": 5.729, "c": 10.034}, "sites": [["Ba", "4a", 0, 0.75, 0.125], ["Cu", "8d", 0, 0, 0.5], ["O", "8e", 0, 0.25, 0.1372]], "relaxed_in": "r²SCAN", "starting_structure": "a measured one from the Crystallography Open Database"}, "values": {"net_doping_per_cm3": [1e+18, 1e+19, 1e+20, 1e+21], "seebeck_coefficient_microvolt_per_K": {"300 K": [561, 364, 183, 67], "600 K": [686, 488, 296, 138], "900 K": [774, 577, 381, 204]}, "seebeck_coefficient_with_scattering_by_density_of_states_microvolt_per_K": {"300 K": [482, 287, 110, -5], "600 K": [596, 398, 205, 39], "900 K": [656, 477, 281, 99]}, "seebeck_coefficient_by_axis_microvolt_per_K": {"a": {"300 K": [576, 380, 202, 97], "600 K": [730, 533, 341, 186], "900 K": [829, 634, 438, 258]}, "c": {"300 K": [555, 358, 175, 48], "600 K": [662, 464, 270, 100], "900 K": [728, 530, 334, 147]}}, "conductivity_over_relaxation_time_1e18_per_ohm_m_s": {"300 K": [0.018, 0.18, 1.6, 9.1], "600 K": [0.01, 0.1, 0.97, 6.8], "900 K": [0.0061, 0.061, 0.59, 4.9]}, "conductivity_over_relaxation_time_by_axis_1e18_per_ohm_m_s": {"a": {"300 K": [0.0075, 0.074, 0.69, 5.3], "600 K": [0.0054, 0.054, 0.53, 4.5], "900 K": [0.0041, 0.041, 0.41, 3.8]}, "c": {"300 K": [0.038, 0.38, 3.3, 17], "600 K": [0.02, 0.2, 1.8, 11], "900 K": [0.01, 0.1, 0.96, 7.1]}}, "undoped_seebeck_coefficient_microvolt_per_K": {"900 K": -767}, "undoped_seebeck_coefficient_with_scattering_by_density_of_states_microvolt_per_K": {"900 K": -874}, "undoped_seebeck_coefficient_by_axis_microvolt_per_K": {"a": {"900 K": -842}, "c": {"900 K": -445}}, "undoped_conductivity_over_relaxation_time_1e18_per_ohm_m_s": {"900 K": 0.00059}, "undoped_conductivity_over_relaxation_time_by_axis_1e18_per_ohm_m_s": {"a": {"900 K": 0.00072}, "c": {"900 K": 0.00034}}, "undoped_carriers_of_each_sign_per_cm3": {"900 K": 8000000000000000.0}, "fermi_level_below_the_valence_band_top_eV": {"300 K": [-0.11, -0.04, 0.02, 0.14], "600 K": [-0.29, -0.17, -0.05, 0.1], "900 K": [-0.52, -0.34, -0.16, 0.03]}, "conductivity_mass_in_electron_masses": {"300 K": [1.6, 1.6, 1.8, 3.1], "600 K": [2.8, 2.8, 2.9, 4.1], "900 K": [4.6, 4.6, 4.8, 5.8]}, "seebeck_mass_in_electron_masses": {"300 K": [1.7, 1.7, 1.8, 2.3], "600 K": [2.2, 2.2, 2.3, 2.7], "900 K": [3.0, 3.0, 3.0, 3.3]}, "highest_power_factor_over_relaxation_time_1e10_W_per_m_K2_s": {"300 K": 5.4, "600 K": 13, "900 K": 20}, "doping_at_that_power_factor_per_cm3": {"300 K": 2e+20, "600 K": 8e+20, "900 K": 1e+21}, "seebeck_coefficient_at_that_power_factor_microvolt_per_K": {"300 K": 147, "600 K": 153, "900 K": 204}, "gap_of_these_bands_eV": 1.54}, "ground_state": {"method": "r²SCAN", "program": "dft", "energy_above_hull_meV_per_atom": 0, "magnetic_order": "none"}, "notes_on_the_results": {"notes": ["The bands have a gap of 1.54 eV, against a gap of 1.58 eV without spin–orbit coupling.", "Within 0.3 eV of their top, the valence bands have maxima at Γ (one valley), at Γ (one valley, 0.18 eV lower) and at Γ (one valley, 0.21 eV lower).", "At 900 K and light doping, the undoped crystal's own electrons and holes shrink the second set's values, which then hang on the gap.", "The undoped values hang on the gap, and the coefficient above all on the assumption that electrons and holes have the same relaxation time. At 900 K they hold only for a perfect crystal, since a real one's defects can outnumber so few carriers. At 900 K the coefficient can be tens of μV/K off, since the sums count no state over 18 kT from the Fermi level. At 300 and 600 K the gap is too wide for the sums to give them.", "The highest power factor is sought among the dopings of 10¹⁷ to 10²¹ per cm³ that give the coefficient the carriers' own sign, and leave the Fermi level within 0.5 eV of the gap. At 900 K it is still rising at one of those limits."]}, "run_times": {"this_property": ["r²SCAN+SOC single point with band energies, 3 runs (10 atoms, 75 k-points): from 15 s (bands at 25 k-points) to 25 s (bands at 30 k-points) on 16 vCPUs (AMD EPYC), summing to 63 s.", "BoltzTraP2, band interpolation and Boltzmann transport (10 atoms, 12 bands, 74 irreducible k-points): 6 s on 4 vCPUs (AMD EPYC).", "BoltzTraP2, band interpolation and search for valleys (10 atoms, 12 bands, 74 irreducible k-points): 3 s on 4 vCPUs (AMD EPYC).", "Together these used 17 vCPU-minutes."]}}